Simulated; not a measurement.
{"formula": "YMn2Ge2", "space_group": "I4/mmm", "property": "phonon-limited electrical resistivity", "method": {"name": "An attempt at harmonic phonons and their coupling to each spin's electrons by linear response in PBEsol, without spin–orbit coupling, and then at the Boltzmann equation with the spins held as they came out, whose result our own script scales to the converged plasma energies", "program": "dft"}, "notes": ["Those differ slightly, which adds to the error of any difference between the runs, and can by itself fail a check.", "Magnons and disorder of the spins are left out. They add to the resistivity and mix the two spins' currents, the more so the nearer the ordering temperature is, which isn't calculated here.", "These numbers are for spins that are held in order, which can itself make directions differ. If the real crystal orders only below 300 K, or not at all, then at 300 K its current isn't polarised, and any disordered moments may scatter more than the phonons do.", "It's in PBEsol since the DFT code's linear response in r²SCAN doesn't take magnets.", "The remaining notes are on the crystal's structure and ground state.", "r²SCAN can give a metal moments that are too large, or that the real one lacks, and can choose the wrong order.", "r²SCAN's large moments on Mn made several metals' volumes over 5% too large in our tests."], "caution": "Some of these results are doubtful; see the notes after them.", "structure": {"cell": {"a": 4.079, "c": 10.883}, "sites": [["Y", "2a", 0, 0, 0], ["Mn", "4d", 0, 0.5, 0.25], ["Ge", "4e", 0, 0, 0.3843]], "relaxed_in": "r²SCAN", "starting_structure": "a calculated one from the Materials Project"}, "values": {"resistivity_300K_microohm_cm": null}, "ground_state": {"method": "r²SCAN", "program": "dft", "energy_above_hull_meV_per_atom": 0, "magnetic_order": "antiferromagnetic"}, "notes_on_the_results": {"notes": ["No value is given. It is a semimetal or a poor metal, with a plasma energy of 1.25 eV and 1.44 states per eV per atom in PBEsol for both spins together, whose few or slow carriers depend too much on the functional and the mesh.", "Its electrons' mean free path would be only a few atomic spacings, where the Boltzmann equation fails. The run's numbers follow all the same. They may be far off.", "The DFT code relaxed the crystal again in PBEsol, starting from the ground state's magnetic order, where its volume is 9.0% smaller. The moments within its atoms' spheres are 32% below the ground state's. Linear response gave its harmonic phonons and their coupling to each spin's electrons, on a mesh that stands for a supercell 12 Å wide.", "With the spins held as they came out, the Boltzmann equation gives a perfect crystal 620 μΩ cm from phonons at 300 K, as the inverse of its mean conductivity. It is 510 in the plane of a and b, and 1085 along c. The mean free path, weighted by the current, is 0.516 nm. That is so short that a real crystal's resistivity would begin to saturate.", "Carriers, in PBEsol: those of each spin have a plasma energy of 0.88 eV and 0.72 states per eV per atom, with λ = 0.96 and λ_tr = 1.03. λ_tr counts each collision by how much it turns the current.", "The two spins conduct alike along every direction, so the current isn't polarised.", "By Drude's formula, the resistivity is scaled from the plasma energies on the Fermi surface's mesh to the converged ones. On half as many points along each axis of that mesh, it differs by up to 30%. For a spin that carries much of the current, the density of states on the mesh for the Fermi surface is 9% below the converged one, so λ is probably about as much too low. The phonons' own mesh wasn't refined. The phonons were calculated directly at none of the wavevectors that would double the magnetic cell, so an instability there could be missed.", "The remaining notes are on the crystal's structure and ground state.", "In its magnetic order, a distortion shifts atoms by up to 0.03 Å, which is averaged out in the structure that is given."], "on_the_method": {"known_error": "It leaves out magnons and disorder of the spins, and in our tests it gave 0.24 to 0.79 times the measured resistivities of seven magnets that are ordered at 300 K, and Fe's current a polarisation of 21%, against 77% measured in a film (arXiv:2412.20531). Those runs had passed the checks that this one failed."}}, "run_times": {"this_property": ["PBEsol single point (20 atoms, 32 k-points, spin-polarised): 17 s on 4 vCPUs (AMD EPYC).", "PBEsol relaxation (20 atoms, 100 k-points, spin-polarised, 6 steps): 25 s on 16 vCPUs (AMD EPYC).", "PBEsol single point (20 atoms, 324 k-points, spin-polarised): 24 s on 16 vCPUs (AMD EPYC).", "PBEsol DFPT electron–phonon coupling with its ground state and Boltzmann resistivity (20 atoms, 243 k-points, 9-point q-mesh, 4,608-point fine k- and q-mesh, spin-polarised): 10 h on 60 vCPUs (Intel Xeon).", "Together these used 630 vCPU-hours."]}}